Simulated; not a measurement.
{"series": "abstraction by a radical, as the face changes (reaction: H(g) + H* → H₂(g); crystal: diamond; cover of the other sites: H; at a surface C atom)", "what_changes": "the face", "about": "These values are gathered from the members' own records, and the series may have further members that aren't given here. A pair of members is compared in the methods that have both. The methods disagree on it if two put it in opposite orders, each by more than any stated margin, and it's otherwise too close to tell if one is within that margin. Signs are counted likewise. A percentage is null where the mean size is within the margin. Agreement between methods doesn't show that they're right.", "quantities": [{"quantity": "the barrier from the lowest earlier minimum on the surface to the saddle, in eV", "methods_and_checks": ["Plane-wave PAW DFT on slabs in the DFT code, with no zero-point terms. A learned potential proposed the structures, r²SCAN+rVV10 converged them, and any other method is a single point on those. This sort of step missed our check against measurements. Against 3 measured activation energies for an H atom to take hydrogen from silicon or diamond, with zero-point terms added and the lowest of our mechanisms for each, r²SCAN+rVV10 was off by 0.15 eV on average (131% of their mean size), and too low in each. Most of that error is diamond's, as silicon has almost no barrier. RPBE has no dispersion term, so can put a state that dispersion binds, as it does a large adsorbed molecule, far too high. The methods' agreement is therefore also counted without it. A value “on a cluster” is a hybrid's on the slab, corrected to the named method on a cluster that is cut from it, and so isn't independent of that hybrid's."], "members": [{"member": "(001)-2×1", "r²SCAN+rVV10": 0.16, "CCSD(T) on a cluster": 0.38, "HSE06-D3(BJ)": 0.24, "rev-vdW-DF2": 0.1, "RPBE": 0.11}, {"member": "(110)", "r²SCAN+rVV10": 0.03, "HSE06-D3(BJ)": 0.07, "rev-vdW-DF2": -0.03, "RPBE": -0.01}, {"member": "(111)", "r²SCAN+rVV10": 0.08, "rev-vdW-DF2": 0.02, "RPBE": 0.03}]}, {"quantity": "the largest rise on the whole way from the reactants to the products, any desorption included, in eV", "methods_and_checks": ["Plane-wave PAW DFT on slabs in the DFT code, with no zero-point terms. A learned potential proposed the structures, r²SCAN+rVV10 converged them, and any other method is a single point on those. This sort of step missed our check against measurements. Against 3 measured activation energies for an H atom to take hydrogen from silicon or diamond, with zero-point terms added and the lowest of our mechanisms for each, r²SCAN+rVV10 was off by 0.15 eV on average (131% of their mean size), and too low in each. Most of that error is diamond's, as silicon has almost no barrier. RPBE has no dispersion term, so can put a state that dispersion binds, as it does a large adsorbed molecule, far too high. The methods' agreement is therefore also counted without it. A value “on a cluster” is a hybrid's on the slab, corrected to the named method on a cluster that is cut from it, and so isn't independent of that hybrid's."], "members": [{"member": "(001)-2×1", "r²SCAN+rVV10": 0.16, "CCSD(T) on a cluster": 0.42, "rev-vdW-DF2": 0.1, "RPBE": 0.2, "ωB97M-V": 0.39}, {"member": "(110)", "r²SCAN+rVV10": 0.09, "HSE06-D3(BJ)": 0.09, "rev-vdW-DF2": 0.09, "RPBE": 0.08, "ωB97M-V": 0.23}, {"member": "(111)", "r²SCAN+rVV10": 0.08, "HSE06-D3(BJ)": 0.14, "rev-vdW-DF2": 0.07, "RPBE": 0.09, "ωB97M-V on a cluster": 0.28}]}, {"quantity": "the saddle's energy from the gas, in eV", "methods_and_checks": ["Plane-wave PAW DFT on slabs in the DFT code, with no zero-point terms. A learned potential proposed the structures, r²SCAN+rVV10 converged them, and any other method is a single point on those. This sort of step missed our check against measurements. Against 3 measured activation energies for an H atom to take hydrogen from silicon or diamond, with zero-point terms added and the lowest of our mechanisms for each, r²SCAN+rVV10 was off by 0.15 eV on average (131% of their mean size), and too low in each. Most of that error is diamond's, as silicon has almost no barrier. RPBE has no dispersion term, so can put a state that dispersion binds, as it does a large adsorbed molecule, far too high. The methods' agreement is therefore also counted without it. A value “on a cluster” is a hybrid's on the slab, corrected to the named method on a cluster that is cut from it, and so isn't independent of that hybrid's."], "members": [{"member": "(001)-2×1", "r²SCAN+rVV10": 0.07, "CCSD(T) on a cluster": 0.42, "rev-vdW-DF2": -0.01, "RPBE": 0.2, "ωB97M-V": 0.39}, {"member": "(110)", "r²SCAN+rVV10": -0.09, "HSE06-D3(BJ)": 0.09, "rev-vdW-DF2": -0.18, "RPBE": 0.07, "ωB97M-V": 0.23}, {"member": "(111)", "r²SCAN+rVV10": -0.05, "HSE06-D3(BJ)": 0.14, "rev-vdW-DF2": -0.12, "RPBE": 0.09, "ωB97M-V on a cluster": 0.28}]}, {"quantity": "the adsorption energy, in eV", "methods_and_checks": ["Plane-wave PAW DFT on slabs in the DFT code, with no zero-point terms. A learned potential proposed the structures, r²SCAN+rVV10 converged them, and any other method is a single point on those. This sort of step missed our check against measurements. Against 3 measured activation energies for an H atom to take hydrogen from silicon or diamond, with zero-point terms added and the lowest of our mechanisms for each, r²SCAN+rVV10 was off by 0.15 eV on average (131% of their mean size), and too low in each. Most of that error is diamond's, as silicon has almost no barrier. RPBE has no dispersion term, so can put a state that dispersion binds, as it does a large adsorbed molecule, far too high. The methods' agreement is therefore also counted without it. A value “on a cluster” is a hybrid's on the slab, corrected to the named method on a cluster that is cut from it, and so isn't independent of that hybrid's."], "members": [{"member": "(001)-2×1", "r²SCAN+rVV10": -0.09, "CCSD(T) on a cluster": 0.04, "HSE06-D3(BJ)": 0.01, "rev-vdW-DF2": -0.1, "RPBE": 0.09, "ωB97M-V": 0.08}, {"member": "(110)", "r²SCAN+rVV10": -0.12, "CCSD(T) on a cluster": 0.06, "HSE06-D3(BJ)": 0.01, "rev-vdW-DF2": -0.15, "RPBE": 0.08, "ωB97M-V": 0.1}, {"member": "(111)", "r²SCAN+rVV10": -0.12, "CCSD(T) on a cluster": 0.06, "HSE06-D3(BJ)": 0.01, "rev-vdW-DF2": -0.14, "RPBE": 0.07, "ωB97M-V on a cluster": 0.09}], "agreement": {"margin": 0.03, "all methods but CCSD(T) on a cluster and RPBE and ωB97M-V on a cluster": {"on_each_member's_sign": {"agree": 0, "disagree": 2, "too_close_to_tell": 1}, "on_each_pair's_order": {"agree": 0, "disagree": 0, "too_close_to_tell": 3}}, "all methods": {"on_each_member's_sign": {"agree": 0, "disagree": 3}, "on_each_pair's_order": {"agree": 0, "disagree": 0, "too_close_to_tell": 3}}, "HSE06-D3(BJ) against r²SCAN+rVV10": {"on_each_member's_sign": {"agree": 0, "disagree": 0, "too_close_to_tell": 3}, "on_each_pair's_order": {"agree": 0, "disagree": 0, "too_close_to_tell": 3}, "mean_difference": 0.12, "mean_absolute_difference_as_percent_of_the_mean_size": 109.1, "mean_absolute_difference_in_changes_between_members_as_percent_of_their_mean_size": null}, "rev-vdW-DF2 against r²SCAN+rVV10": {"on_each_member's_sign": {"agree": 3, "disagree": 0}, "on_each_pair's_order": {"agree": 0, "disagree": 0, "too_close_to_tell": 3}, "mean_difference": -0.02, "mean_absolute_difference_as_percent_of_the_mean_size": 18.2, "mean_absolute_difference_in_changes_between_members_as_percent_of_their_mean_size": null}, "ωB97M-V against r²SCAN+rVV10": {"on_each_member's_sign": {"agree": 0, "disagree": 2}, "on_each_pair's_order": {"agree": 0, "disagree": 0, "too_close_to_tell": 1}, "mean_difference": 0.195, "mean_absolute_difference_as_percent_of_the_mean_size": 185.7, "mean_absolute_difference_in_changes_between_members_as_percent_of_their_mean_size": null}, "CCSD(T) on a cluster against r²SCAN+rVV10": {"on_each_member's_sign": {"agree": 0, "disagree": 3}, "on_each_pair's_order": {"agree": 0, "disagree": 0, "too_close_to_tell": 3}, "mean_difference": 0.163, "mean_absolute_difference_as_percent_of_the_mean_size": 148.5, "mean_absolute_difference_in_changes_between_members_as_percent_of_their_mean_size": null}, "RPBE against r²SCAN+rVV10": {"on_each_member's_sign": {"agree": 0, "disagree": 3}, "on_each_pair's_order": {"agree": 0, "disagree": 0, "too_close_to_tell": 3}, "mean_absolute_difference_as_percent_of_the_mean_size": 172.7, "mean_absolute_difference_in_changes_between_members_as_percent_of_their_mean_size": null}}}, {"quantity": "the reaction energy, in eV", "methods_and_checks": ["Plane-wave PAW DFT on slabs in the DFT code, with no zero-point terms. A learned potential proposed the structures, r²SCAN+rVV10 converged them, and any other method is a single point on those. This sort of step missed our check against measurements. Against 3 measured activation energies for an H atom to take hydrogen from silicon or diamond, with zero-point terms added and the lowest of our mechanisms for each, r²SCAN+rVV10 was off by 0.15 eV on average (131% of their mean size), and too low in each. Most of that error is diamond's, as silicon has almost no barrier. RPBE has no dispersion term, so can put a state that dispersion binds, as it does a large adsorbed molecule, far too high. The methods' agreement is therefore also counted without it. A value “on a cluster” is a hybrid's on the slab, corrected to the named method on a cluster that is cut from it, and so isn't independent of that hybrid's."], "members": [{"member": "(001)-2×1", "r²SCAN+rVV10": -0.09, "CCSD(T) on a cluster": 0.1, "HSE06-D3(BJ)": 0.11, "rev-vdW-DF2": -0.12, "RPBE": -0.14}, {"member": "(110)", "r²SCAN+rVV10": -0.48, "CCSD(T) on a cluster": -0.24, "HSE06-D3(BJ)": -0.26, "rev-vdW-DF2": -0.52, "RPBE": -0.57, "ωB97M-V": -0.22}, {"member": "(111)", "r²SCAN+rVV10": -0.27, "CCSD(T) on a cluster": -0.07, "HSE06-D3(BJ)": -0.07, "RPBE": -0.36, "ωB97M-V on a cluster": -0.05}]}]}